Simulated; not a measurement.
{"formula": "Sc8CoAu2", "space_group": "C2/m", "property": "Mössbauer parameters", "of": {"nucleus": "197Au"}, "method": {"name": "r²SCAN", "program": "dft", "known_error": "Those of linear gold(I) were 11 to 38% too small, and those of square-planar gold(III) up to 1.9 mm/s off, most of all where the measured one is near zero. These runs use the DFT code's usual PAW data, as the ground state did."}, "notes": ["The hyperfine field rests on the calculated magnetic order, leaves out its orbital and dipolar parts, which can be as large, and isn't given as a value. It has hardly been tested at this nucleus, and may be several times off.", "Spin–orbit coupling is left out, which can move the gradients at and beside Au. In our tests it moved some heavy elements' by next to nothing, and Bi's in Bi₂Se₃ by over half.", "The gradients are those of the magnetic state, whose order, uneven filling of the orbitals or slight distortion can give a site a gradient or an asymmetry that the structure's symmetry forbids.", "The line was fitted to shifts from −1.47 to +2.45 mm/s, so one outside that range may be further off.", "The remaining notes are on the crystal's structure and ground state.", "r²SCAN puts the magnetic metals Cr, Fe and Co too low in energy beside many of their compounds, so one that has been made can seem unstable, most of all where that element is among its competing phases.", "r²SCAN can give a metal moments that are too large, or that the real one lacks, and can choose the wrong order."], "structure": {"cell": {"a": 15.944, "b": 4.794, "c": 6.367, "beta": 109.05}, "sites": [["Sc", "4i", 0.0947, 0, 0.4355], ["Sc", "4i", 0.1593, 0, 0.9581], ["Sc", "4i", 0.3024, 0, 0.7095], ["Sc", "4i", 0.4746, 0, 0.2086], ["Co", "2a", 0, 0, 0], ["Au", "4i", 0.3169, 0, 0.2981]], "relaxed_in": "r²SCAN", "starting_structure": "a guess, made by putting other elements into a known structure and scaling its cell"}, "values": {"sites": {"Au": {"isomer_shift_mm_per_s": null, "quadrupole_splitting_mm_per_s": -2.25, "Vzz_1e21_V_per_m2": -20.3, "asymmetry": 0.5, "Vzz_axis": "along b", "contact_hyperfine_field_T": null}}}, "ground_state": {"method": "r²SCAN", "program": "dft", "energy_above_hull_meV_per_atom": 8, "magnetic_order": "ferromagnetic"}, "notes_on_the_results": {"notes": ["The parameters are for atoms at rest. Velocities are for the γ ray of 77.3 keV. The splitting has the sign of eQVzz, for the ground level's tabulated quadrupole moment Q of +547 mb (Stone, IAEA, INDC(NDS)-0833, 2021).", "At Au the isomer shift comes out as +6.14 mm/s.", "At Au the calculation gives a contact hyperfine field of +1.2 T, counted as positive along the crystal's net spin moment.", "By Löwdin's projections in the DFT code, Au's d orbitals hold 9.49 electrons, and dxy + dx²−y² − (dxz + dyz)/2 − dz² is +0.01, with z along the axis of Vzz. These counts move charge from anions to cations, so they compare only between sites with like neighbours, and to about 0.03 electron. A positive imbalance makes Vzz more positive, but uneven p orbitals, which aren't counted, often outweigh it.", "The isomer shift is against a source in Pt, from the density at the nucleus by a straight line that is fitted to the measured shifts of 12 sites. It misses those by nearly a fifth of their range, so the shift isn't given as a value."]}, "run_times": {"this_property": ["r²SCAN single point with electric field gradients (11 atoms, 960 k-points, spin-polarised): 5.2 min on 16 vCPUs (Intel Xeon).", "r²SCAN single point with electric field gradients on a coarser k-mesh as a check (11 atoms, 432 k-points, spin-polarised): 1.7 min on 16 vCPUs (Intel Xeon).", "r²SCAN single point (11 atoms, 512 k-points, spin-polarised): 98 s on 16 vCPUs (AMD EPYC).", "Together these used 2.3 vCPU-hours."]}}